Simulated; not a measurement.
{"formula": "Ba2AlV2F11", "space_group": "P3_2", "property": "refractive index and optical absorption", "method": {"name": "r²SCAN+U by independent particles, moved to HSE06's gap, without excitons, local fields, phonons or spin–orbit coupling", "program": "dft", "known_error": "We have no test on magnets, and in our tests on 54 other crystals with direct gaps over 1.2 eV, it missed the refractive index measured below the gap by 3% on average."}, "notes": ["In a magnet one shift for all transitions is crude, and those within an ion's own shell, which colour many such crystals, are missing.", "The onsets share the error of HSE06's gap. In our tests on 44 magnetic insulators of 3d metals, HSE06 missed the measured gap, mostly an edge of absorption, by 0.7 eV on average, and was usually too wide.", "The remaining notes are on the crystal's structure and ground state.", "In our tests on five chlorides and bromides, the gap in r²SCAN with a U was up to 1.5 eV too narrow. We have tested no fluoride, whose gap may be several eV too narrow.", "r²SCAN+U can choose the wrong magnetic order, or give one to a crystal that really has none."], "values": {"refractive_index_at_long_wavelengths": 1.53, "electronic_permittivity": 2.34, "refractive_index_at_589_nm": 1.54, "birefringence_at_long_wavelengths": 0.003, "birefringence_at_589_nm": 0.002, "abbe_number": 74, "onset_of_direct_absorption_at_1_per_μm_eV": 5.21, "onset_above_band_gap_eV": 1.4, "onset_of_direct_absorption_at_10_per_μm_eV": 9.5, "direct_absorption_at_589_nm_per_μm": 0, "efficiency_of_an_ideal_solar_cell_0.5_μm_thick_by_direct_absorption_percent": 0.0}, "structure": {"cell": {"a": 7.365, "c": 14.222}, "sites": [["Ba", "3a", 0.0089, 0.1352, 0], ["Ba", "3a", 0.1604, 0.5201, 0.5319], ["Al", "3a", 0.4977, 0.1667, 0.1271], ["V", "3a", 0.0125, 0.6747, 0.1193], ["V", "3a", 0.4406, 0.1542, 0.6111], ["F", "3a", -0.0124, 0.6011, 0.258], ["F", "3a", 0.0236, 0.7571, 0.9795], ["F", "3a", 0.1021, 0.4226, 0.8353], ["F", "3a", 0.135, 0.0317, 0.8225], ["F", "3a", 0.1465, 0.3552, 0.309], ["F", "3a", 0.1517, 0.5061, 0.0809], ["F", "3a", 0.2959, 0.2314, 0.1358], ["F", "3a", 0.4334, 0.0722, 0.0137], ["F", "3a", 0.4143, 0.2658, 0.469], ["F", "3a", 0.548, 0.225, 0.7568], ["F", "3a", 0.5462, 0.2362, 0.2503]], "relaxed_in": "r²SCAN+U (U = 1 eV on V)", "starting_structure": "a calculated one from the Materials Project"}, "ground_state": {"method": "r²SCAN+U", "program": "dft", "energy_above_hull_meV_per_atom": 44, "magnetic_order": "ferrimagnetic"}, "notes_on_the_results": {"notes": ["Every transition is moved up by 1.00 eV, which makes the least direct gap 3.91 eV, as in HSE06. The band gap in HSE06 is 3.81 eV, and without a phonon or the flip of a spin nothing is absorbed between the two.", "The transition across r²SCAN+U's least direct gap, at Γ, is forbidden or nearly so: its Kane energy 2|p|²/m is under 0.01 eV. No transition at that point up to 3.0 eV higher has a mean Kane energy of 1 eV.", "Direct absorption that is under 1 per μm, but can still matter in a thick piece, begins at the least direct gap of 3.91 eV.", "The polarisations' onsets lie close together: their spread, from where one reaches 1 per μm to where all do, is 0.02 eV.", "Up to 11 eV, the mean ε₂, smoothed by 0.1 eV, has a peak of 0.29 at 6.1 eV.", "The remaining notes are on the crystal's structure and ground state.", "Its opposed V moments are equal, as in an antiferromagnet, and it counts as ferrimagnetic only because no symmetry relates their sites."]}, "run_times": {"this_property": ["HSE06 single point with band energies (48 atoms, 12 k-points, bands at 2 k-points, spin-polarised): 1.8 min on 32 vCPUs (AMD EPYC).", "r²SCAN+U single point with independent-particle optics (48 atoms, 72 k-points, 392 bands, k·p interpolation between the k-points, spin-polarised): 5.5 min on 16 vCPUs (Intel Xeon).", "r²SCAN+U single point with independent-particle optics (48 atoms, 72 k-points, 1 k-point for the optics, 135 empty bands, spin-polarised): 4.6 min on 16 vCPUs (Intel Xeon).", "Together these used 3.7 vCPU-hours."]}}